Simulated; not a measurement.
{"material": "amorphous Si₅₆Al₃₅Zr₉ oxynitride with 34% N", "nominal_atomic_percent": {"Al": 13.67, "N": 20.72, "O": 40.22, "Si": 21.88, "Zr": 3.52}, "how_its_cells_were_made": "The learned potential PET-MAD-S 1.6 cooled 6 melts of about 99 atoms (starting temperature 3800 to 4100 K) at 84 to 90 K/ps, with its pressure corrected to DFT's, to 45% of their starting temperature, and then to 300 K in a few ps. VASP, in r²SCAN+rVV10 without spin, then relaxed each glass's atoms and volume at 0 K. Springs kept the hot anions from pairing. So fast a quench leaves more disorder than a real glass has, and the composition may really crystallise or unmix.", "cell": "Number 1 of 6. One cell's values scatter about the glass's.", "atoms_in_the_cell": {"Al": 13, "N": 21, "O": 40, "Si": 22, "Zr": 4}, "structure": {"method": "A learned potential's quench, last relaxed in r²SCAN+rVV10 by our DFT code.", "cubic_cell_side_angstrom": 10.659, "positions_angstrom": {"Al": [[3.97, 6.41, 0.43], [9.61, 3.47, 7.58], [5.11, 8.32, 2.81], [5.79, 0.66, 3.08], [5.26, 10.16, 6.04], [5.78, 7.3, 7.58], [1.14, 5.5, 1.53], [7.99, 9.68, 1.76], [3.09, 8.14, 6.56], [1.84, 2.02, 8.53], [7.47, 1.24, 6.92], [10.58, 8.06, 1.95], [6.83, 7.03, 0.93]], "N": [[5.55, 8.51, 9.02], [3.53, 9.79, 5.77], [8.12, 6.91, 4.97], [0.84, 10.29, 6.78], [4.42, 5.1, 9.81], [7.94, 3.38, 2.61], [6.97, 5.71, 10.43], [0.45, 8.48, 9.05], [7.21, 8.45, 3.0], [4.0, 6.79, 7.45], [3.01, 7.74, 10.3], [2.69, 1.73, 6.86], [6.54, 2.86, 10.17], [7.21, 0.78, 1.76], [7.29, 6.22, 7.64], [4.63, 1.55, 1.07], [9.81, 1.62, 2.87], [1.73, 5.73, 9.16], [5.34, 4.28, 1.5], [0.5, 3.23, 8.38], [8.74, 4.25, 9.02]], "O": [[9.17, 6.82, 9.57], [6.32, 10.38, 4.52], [2.74, 4.04, 5.16], [1.23, 8.48, 3.06], [8.42, 2.0, 8.17], [2.35, 3.06, 10.06], [8.56, 10.5, 6.54], [0.36, 4.4, 0.46], [8.96, 2.09, 0.21], [3.93, 10.16, 10.39], [1.42, 0.49, 9.28], [0.18, 4.09, 4.24], [3.75, 7.6, 3.6], [5.93, 0.59, 7.15], [9.14, 4.66, 6.27], [6.15, 8.55, 6.28], [3.15, 4.13, 7.71], [1.61, 5.9, 3.36], [6.62, 0.23, 9.92], [7.4, 8.67, 0.39], [1.61, 0.71, 4.52], [5.19, 2.04, 3.9], [9.51, 7.46, 7.02], [9.5, 6.87, 2.55], [9.96, 1.83, 5.88], [7.36, 2.41, 5.49], [2.2, 0.29, 1.7], [1.89, 7.45, 5.49], [0.71, 7.07, 0.73], [9.76, 9.58, 1.75], [4.69, 10.0, 2.36], [5.16, 7.37, 1.33], [9.83, 9.99, 4.56], [7.13, 5.96, 2.45], [2.16, 3.41, 2.67], [2.83, 9.19, 8.18], [2.85, 5.42, 1.27], [8.31, 9.15, 8.73], [6.14, 4.43, 4.22], [4.98, 3.22, 6.24]], "Si": [[1.05, 4.17, 9.65], [1.72, 4.28, 3.97], [8.1, 6.96, 3.33], [5.9, 3.0, 4.97], [1.27, 9.85, 8.39], [1.44, 7.26, 9.88], [6.58, 4.37, 2.64], [3.39, 5.54, 8.45], [5.84, 4.45, 10.51], [8.01, 5.72, 9.14], [10.09, 0.18, 5.96], [3.36, 3.21, 6.43], [6.92, 9.34, 9.56], [3.7, 0.13, 1.19], [9.52, 8.03, 8.56], [3.92, 8.85, 9.45], [8.55, 2.02, 1.8], [8.52, 6.2, 6.44], [8.18, 2.82, 9.62], [2.18, 7.44, 3.93], [2.31, 0.32, 5.96], [6.16, 1.38, 0.33]], "Zr": [[3.43, 3.39, 1.13], [7.79, 9.03, 5.17], [9.23, 3.02, 4.35], [0.58, 0.15, 2.97]]}}, "density": {"method": "The volume that VASP's r²SCAN+rVV10 gave after the learned potential's quench.", "known_error": "It was 4% from the measured density (root mean square) in 45 oxide glasses and dense films.", "g_per_cm3": 3.11}, "thermal_conductivity": {"method": "Calculated by the harmonic theory of Allen and Feldman, in r²SCAN+rVV10 without spin, by our plane-wave PAW DFT code. That relaxed the cell's atoms again at its volume, to 0.003 eV/Å, and found its force constants by perturbation theory, at 500 eV and Γ. They were interpolated to 4×4×4 wavevectors, with the long-ranged forces of the Born charges. A mode's diffusivity sums its couplings to the others by the heat flux, and we gave that sum's delta function a Gaussian's standard deviation of 1.6 meV, which is four spacings of the lower half of the modes. The modes have Bose–Einstein statistics, and the structure is frozen at every temperature. Anharmonicity, the long free paths of sound waves, any electrons' heat and a film's interfaces are left out.", "known_error": "It usually reads low, and it failed its check on films. For about 55 bulk oxide glasses at room temperature, it gave a median 0.8 of the measured value, and 0.65 to 1.1 for eight in ten. About a quarter of those were measured as diffusivities, which we multiplied by our own heat capacities. For 19 oxide and nitride films the median was 0.8 too, but that range was 0.5 to 1.6, and it predicted the changes between one laboratory's films no better than assuming none. In–Zn and In–Ga–Zn oxides read 0.45 to 0.75, and no oxide of Hf or Zr could be checked. Other temperatures are nearly unchecked, and the cold values can be much lower still, as Si₃N₄'s was at 100 K.", "at_300_k_w_per_m_k": 1.06, "along_x_y_and_z_at_300_k_w_per_m_k": [0.964, 1.1, 1.1], "by_temperature_w_per_m_k": {"100 K": 0.433, "150 K": 0.662, "200 K": 0.833, "250 K": 0.96, "300 K": 1.06, "400 K": 1.19, "500 K": 1.26, "600 K": 1.31}}, "dielectric_response": {"method": "Perturbation theory in r²SCAN+rVV10 by our DFT code, on a shifted 2×2×2 mesh, with the ions' part from the harmonic modes at Γ. One soft mode can dominate that part in a cell.", "known_error": "These weren't themselves checked against measurements. In 356 oxide cells both constants were a median 2% above those of a method in VASP, whose static constant erred by about 25% against measured oxides. That one was 1.6 to 1.8 times too high for five of nine films with much La or Zr, and only 0.4 to 0.6 of the four highest measured constants, those of Nb₂O₅, SrTa₂O₆, LaLuO₃ and a bismuth borate.", "electronic_dielectric_constant": 3.24, "static_dielectric_constant": 8.67, "mean_born_charges_e": {"Al": 2.76, "N": -2.31, "O": -1.96, "Si": 3.29, "Zr": 4.61}}, "run_times": ["r²SCAN+rVV10 relaxation, perturbation theory with a field and Allen–Feldman sums in our DFT code (100 atoms): 380 s on 16 vCPUs (AMD EPYC)."]}